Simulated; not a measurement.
{"material": "amorphous ZrSiO₄", "defect": "interstitial Cu", "method": "These results are calculated by density functional theory, in the hybrid HSE06 unless a key names another functional. The film is modelled by 6 periodic cells, with no surface, which were chosen from 8 for a low energy, a wide gap and few dangling bonds. First the learned potential PET-MAD-S 1.6 quenched them from the melt at about 70 K/ps, with springs to keep hot anions from pairing. r²SCAN then aged each by keeping whichever of over 100 local disturbances lowered it, and r²SCAN+rVV10 relaxed it to zero stress. Plain r²SCAN then relaxed its atoms once more. Each site is a random hollow of a cell. The film only relaxes about the defect, and isn't melted or annealed with it, so an impurity that was there during growth may be bonded otherwise. The search can move the defect by a bond or more, and to another place at each charge. Our plane-wave PAW DFT code relaxed each charge at fixed volume and spin, first in r²SCAN (500 eV) from distorted starts and from the neighbouring charges' structures, and then in HSE06 (450 eV) from the best of those, at Γ. Spin–orbit coupling and zero-point motion are left out. Charged cells have Kumagai and Oba's correction, and vertical levels that of Gake et al., both in our own code, with the film's dielectric constants from perturbation theory in r²SCAN, at Γ in one to three of its cells.", "known_error": "In our tests, mostly on vacancies, H and main-group guests in oxides and nitrides, a site's thermodynamic level in HSE06 moved by 0.05 eV in VASP at the same structures (root mean square), by 0.2 in a cell four times as large, and by 0.2 with 60% more starts, which moved a mean of six sites by 0.1. Most hardly moved, and a few by 1 eV or more. Those starts moved HSE06's vertical levels by 0.4 eV, and formation energies in both HSE06 and r²SCAN by 0.2, apart from two sites in Si₃N₄. Where we compared them, HSE06's gaps of such cells lay from about 1.5 eV under measured ones (SiO₂ and AlN) to about 1 over (Nb₂O₅), so whether a level near an edge is in a real film's gap isn't settled.", "check_against_measurements": "In HSE06, eleven vertical levels in amorphous oxides were 0.9 eV from measured absorption, photoemission and detrapping energies (root mean square), which misses our bar of 0.6, though an absorption also has the attraction that these leave out. The error in a change was 1.2 eV, against 2.1 for predicting none. HSE06's thermodynamic levels in two silicate glasses failed against redox potentials in melts: under 80% of pairs were in order, and changes were worse than predicting none. A melt compensates each charge and these cells don't, and the errors follow the defect's charge, by about 1 eV for each unit.", "definitions": "A level is the Fermi level at which two relaxed charges are equal in energy, whatever barrier lies between them. A vertical level keeps the atoms of its first charge, and has no attraction between electron and hole. Each method's edges are its own highest filled and lowest empty levels of the same cell with nothing added. They can be tail states, and they and the film's own traps can lie on the miscoordinated atoms that a fast quench leaves. U is the level at which a charge gains an electron less that at which it loses one. It is given only at sites where every carrier is on or beside the defect, and the spin on the Cu changes in both steps with no bond between anions made or broken, so its mean needn't be the difference of the mean levels. A carrier counts as spread if under about half of it lies in a sphere of 15 atoms' volume. So small a cell can't hold a shallow, hydrogen-like state. A state with no unpaired electron is spin-restricted. Each method has its own state of each charge, which is the lowest that it found, except that one with a spread carrier has to be 0.7 eV lower to count, and one with a carrier trapped elsewhere 0.5 eV. Charges that weren't tried can be lower, as the film itself can trap further carriers. A bond is any contact within 0.45 Å of the covalent radii's sum that no third atom bridges at over 80°. Formation energies have the Fermi level at the method's own valence edge, and exchange atoms with fcc Cu. They leave out what the glass itself gained, where undoing the defect shows a gain. If the Cu held all the change, its formal valence would be the charge. An atom's spin or share is that in its Voronoi cell.", "charges_tried": ["+3", "+2", "+1", "0", "−1"], "site": "4 of 6", "place_angstrom": [0.9, 2.94, 0.06], "the_host_cells_atoms_by_number_of_bonds_in_r2scan": {"O": {"2": 33, "3": 35, "4": 4}, "Si": {"4": 17, "5": 1}, "Zr": {"6": 12, "7": 6}}, "structure_before_relaxing_made_from_the_r2scan_host": {"lattice_angstrom": [[10.846, 0.21, 0.172], [0.213, 11.21, -0.001], [0.174, 0.002, 11.579]], "positions_angstrom": {"O1": [8.57, 2.97, 5.72], "O2": [5.64, 5.41, 5.76], "O3": [2.3, 5.78, 4.35], "O4": [2.47, 7.05, 11.01], "O5": [10.62, 5.9, 10.34], "O6": [0.46, 8.0, 5.78], "O7": [3.17, 10.49, 6.96], "O8": [10.67, 8.79, 9.89], "O9": [7.76, 0.84, 7.7], "O10": [6.37, 3.26, 7.26], "O11": [8.54, 9.72, 11.1], "O12": [6.51, 10.5, 3.13], "O13": [4.88, 1.15, 6.89], "O14": [5.99, 8.44, 1.15], "O15": [8.59, 6.03, 6.88], "O16": [7.96, 0.76, 4.34], "O17": [9.35, 3.87, 8.25], "O18": [7.89, 5.31, 4.38], "O19": [8.63, 9.18, 2.43], "O20": [5.11, 4.96, 3.17], "O21": [10.16, 7.31, 1.25], "O22": [7.58, 3.14, 3.2], "O23": [6.12, 10.3, 8.49], "O24": [3.49, 7.21, 6.15], "O25": [8.72, 9.7, 8.37], "O26": [3.63, 1.15, 0.22], "O27": [5.93, 10.76, 11.04], "O28": [5.2, 2.65, 4.39], "O29": [7.35, 4.81, 9.73], "O30": [5.32, 3.8, 11.09], "O31": [1.43, 4.14, 6.66], "O32": [4.11, 11.25, 4.72], "O33": [5.93, 7.72, 7.25], "O34": [2.47, 8.64, 8.59], "O35": [10.5, 1.64, 6.96], "O36": [5.76, 6.27, 11.53], "O37": [3.07, 11.15, 2.49], "O38": [9.95, 3.52, 11.6], "O39": [9.89, 1.64, 9.59], "O40": [2.86, 3.35, 3.25], "O41": [3.73, 10.82, 9.44], "O42": [1.37, 2.34, 8.55], "O43": [0.93, -0.23, 8.57], "O44": [7.2, 9.99, 6.17], "O45": [10.65, 5.83, 5.38], "O46": [9.45, 0.94, 0.59], "O47": [3.59, 8.78, 3.79], "O48": [9.92, 4.56, 2.79], "O49": [2.41, 6.13, 8.23], "O50": [8.32, 7.53, 9.67], "O51": [2.47, 1.77, 6.2], "O52": [6.78, 0.91, 1.2], "O53": [3.73, 3.32, 7.87], "O54": [5.7, 1.97, 9.26], "O55": [10.0, 10.4, 5.1], "O56": [10.48, 0.89, 3.0], "O57": [1.19, 0.58, 0.6], "O58": [5.08, 2.56, 1.94], "O59": [4.05, 6.93, 2.04], "O60": [4.88, 8.51, 9.91], "O61": [4.96, 5.71, 9.15], "O62": [3.18, 9.71, 0.42], "O63": [10.66, 6.79, 7.75], "O64": [10.86, 9.95, 1.33], "O65": [8.8, 7.97, 5.36], "O66": [7.84, 5.43, 1.69], "O67": [6.12, 7.45, 3.95], "O68": [1.23, 4.86, 1.47], "O69": [7.8, 2.2, 10.7], "O70": [1.63, 10.22, 4.55], "O71": [11.0, 8.53, 3.45], "O72": [11.0, 3.1, 4.73], "Si73": [10.66, 0.35, 1.49], "Si74": [2.9, 11.24, 0.87], "Si75": [9.88, 7.08, 6.23], "Si76": [3.12, 10.29, 3.84], "Si77": [0.23, 1.2, 8.3], "Si78": [0.4, 9.18, 4.62], "Si79": [2.58, 10.24, 8.44], "Si80": [9.07, 8.97, 9.78], "Si81": [10.16, 8.69, 2.05], "Si82": [5.18, 10.12, 9.76], "Si83": [7.49, 10.5, 7.68], "Si84": [3.55, 0.56, 6.19], "Si85": [9.39, 2.11, 11.12], "Si86": [8.33, 4.58, 2.99], "Si87": [2.26, 2.92, 7.33], "Si88": [5.08, 2.43, 7.86], "Si89": [4.44, 3.47, 3.1], "Si90": [5.85, 5.13, 10.37], "Zr91": [9.0, 5.82, 9.06], "Zr92": [6.68, 3.81, 5.23], "Zr93": [5.59, 1.87, 11.45], "Zr94": [1.73, 6.25, 6.35], "Zr95": [6.93, 6.95, 5.8], "Zr96": [4.05, 6.89, 4.14], "Zr97": [7.11, 10.05, 0.98], "Zr98": [1.15, 4.36, 3.39], "Zr99": [10.35, 5.33, 0.81], "Zr100": [8.01, 9.9, 4.4], "Zr101": [7.82, 2.53, 8.68], "Zr102": [4.26, 7.27, 8.21], "Zr103": [1.16, 7.15, 9.56], "Zr104": [3.88, 7.88, 0.24], "Zr105": [9.87, 1.35, 4.86], "Zr106": [10.11, 4.05, 6.37], "Zr107": [6.4, 1.32, 3.09], "Zr108": [6.13, 6.57, 1.91], "Cu109": [0.9, 2.94, 0.06]}}, "gap_in_hse06_ev": 5.34, "gap_in_r2scan_ev": 4.04, "levels": [{"charges": "+3/+2", "above_valence_edge_in_hse06_ev": 0.32, "below_conduction_edge_in_hse06_ev": 5.02, "above_valence_edge_in_r2scan_ev": -0.44, "notes_on_hse06": ["Here a carrier lies mainly on the film's atoms beyond the defect's first neighbours at charge +3, in a trap that the film has anyway or that the defect made."]}, {"charges": "+2/+1", "above_valence_edge_in_hse06_ev": 1.65, "below_conduction_edge_in_hse06_ev": 3.69, "above_valence_edge_in_r2scan_ev": 0.98}, {"charges": "+1/0", "above_valence_edge_in_hse06_ev": 4.94, "below_conduction_edge_in_hse06_ev": 0.4, "above_valence_edge_in_r2scan_ev": 3.81}, {"charges": "0/−1", "above_valence_edge_in_hse06_ev": 5.03, "below_conduction_edge_in_hse06_ev": 0.31, "above_valence_edge_in_r2scan_ev": 3.99}], "vertical_levels": [{"from_charge": "+2", "to_charge": "+1", "above_valence_edge_in_hse06_ev": 3.03, "below_conduction_edge_in_hse06_ev": 2.3}, {"from_charge": "+1", "to_charge": "+2", "above_valence_edge_in_hse06_ev": 0.32, "below_conduction_edge_in_hse06_ev": 5.02}, {"from_charge": "0", "to_charge": "+1", "above_valence_edge_in_hse06_ev": 3.57, "below_conduction_edge_in_hse06_ev": 1.76}, {"from_charge": "−1", "to_charge": "0", "above_valence_edge_in_hse06_ev": 4.13, "below_conduction_edge_in_hse06_ev": 1.2}], "u_by_charge_in_hse06_ev": {"+1": 3.3, "0": 0.08}, "states_in_hse06": [{"charge": "+3", "unpaired_electrons": 2, "carriers": "some trapped elsewhere in the film", "lowest_of_the_charges_tried_at_fermi_levels": "below 0.32 eV", "formation_energy_in_r2scan_ev": -2.2, "correction_included_in_hse06_ev": 1.87, "bonds_of_the_added_Cu": "O at 1.89, O at 1.92, O at 2.02 Å", "atoms_with_most_spin": [{"atom": "Cu109", "spin": 0.78}, {"atom": "O59", "spin": 0.75, "from_the_added_atom_angstrom": 4.7, "bonds": "Zr at 2.18, Zr at 2.19, Zr at 2.32 Å"}, {"atom": "O47", "spin": 0.2, "from_the_added_atom_angstrom": 6.2, "bonds": "Si at 1.61, Zr at 2.04 Å"}], "other_minima": [{"uncorrected_energy_over_this_in_hse06_ev": 1.25, "unpaired_electrons": 0, "carriers": "on or beside the defect"}], "unpaired_electrons_tried_in_either_method": [0, 2], "starts": {"HSE06": 3, "r²SCAN": 22}, "largest_force_ev_per_angstrom": 0.039, "relaxed_positions_of_atoms_that_moved_over_0.15_angstrom": {"O2": [5.59, 5.43, 5.59], "O3": [2.31, 5.56, 4.37], "O15": [8.48, 6.16, 6.97], "O20": [5.0, 5.06, 2.97], "O21": [10.33, 7.27, 1.24], "O26": [3.51, 1.35, 0.39], "O27": [5.82, 10.87, 11.05], "O28": [5.26, 2.74, 4.25], "O29": [7.25, 4.91, 9.85], "O30": [5.15, 3.74, 10.99], "O36": [5.53, 6.19, 11.68], "O37": [3.12, 11.0, 2.49], "O40": [2.94, 3.26, 2.83], "O47": [3.68, 8.62, 3.75], "O48": [10.0, 4.74, 2.81], "O58": [5.28, 2.63, 1.81], "O59": [3.9, 7.08, 2.15], "O61": [4.86, 5.8, 9.22], "O66": [7.87, 5.56, 1.76], "O68": [1.24, 4.27, 1.26], "O70": [1.7, 10.05, 4.54], "Si76": [3.18, 10.14, 3.85], "Si89": [4.54, 3.5, 2.94], "Zr96": [4.1, 6.7, 4.28], "Zr107": [6.55, 1.38, 3.02], "Cu109": [2.41, 2.82, 0.94]}}, {"charge": "+2", "unpaired_electrons": 1, "carriers": "on or beside the defect", "lowest_of_the_charges_tried_at_fermi_levels": "above 0.32 eV and below 1.65 eV", "formation_energy_in_r2scan_ev": -2.64, "correction_included_in_hse06_ev": 0.99, "bonds_of_the_added_Cu": "O at 1.81, O at 1.85, O at 1.92 Å", "atoms_with_most_spin": [{"atom": "Cu109", "spin": 0.75}, {"atom": "O4", "spin": 0.1, "from_the_added_atom_angstrom": 1.9, "bonds": "Cu at 1.92, Zr at 2.07, Zr at 2.10 Å"}], "unpaired_electrons_tried_in_either_method": [1], "starts": {"HSE06": 1, "r²SCAN": 18}, "largest_force_ev_per_angstrom": 0.046, "relaxed_positions_of_atoms_that_moved_over_0.15_angstrom": {"O4": [2.6, 6.98, 11.15], "O33": [5.84, 7.73, 7.12], "O40": [2.84, 3.42, 3.1], "O59": [3.93, 6.88, 1.87], "Zr99": [10.12, 5.35, 0.8], "Zr104": [4.09, 8.12, 0.16], "Zr106": [10.17, 3.92, 6.44], "Cu109": [2.56, 5.87, 1.13]}}, {"charge": "+1", "unpaired_electrons": 0, "carriers": "on or beside the defect", "lowest_of_the_charges_tried_at_fermi_levels": "above 1.65 eV and below 4.94 eV", "formation_energy_in_r2scan_ev": -1.67, "correction_included_in_hse06_ev": 0.36, "bonds_of_the_added_Cu": "O at 1.93, O at 1.95 Å", "other_minima": [{"uncorrected_energy_over_this_in_hse06_ev": 0.24, "unpaired_electrons": 0}], "unpaired_electrons_tried_in_either_method": [0, 2], "starts": {"HSE06": 2, "r²SCAN": 20}, "largest_force_ev_per_angstrom": 0.021, "relaxed_positions_of_atoms_that_moved_over_0.15_angstrom": {"O1": [8.71, 2.91, 5.67], "O2": [5.79, 5.28, 5.83], "O3": [2.15, 5.68, 4.25], "O9": [7.85, 0.81, 7.84], "O15": [8.4, 6.34, 7.09], "O16": [8.1, 0.78, 4.26], "O22": [7.77, 3.2, 3.15], "O24": [3.39, 7.1, 6.05], "O28": [5.39, 2.62, 4.29], "O30": [4.95, 3.81, 10.97], "O33": [5.74, 7.81, 7.08], "O40": [3.01, 3.22, 3.18], "O45": [10.5, 5.8, 5.63], "O48": [10.07, 4.71, 2.74], "O50": [8.3, 7.52, 9.87], "O58": [5.28, 2.65, 1.83], "O63": [10.59, 6.89, 7.86], "O67": [5.97, 7.36, 3.91], "O68": [1.44, 4.56, 1.24], "Si75": [9.76, 7.13, 6.36], "Si86": [8.46, 4.68, 3.0], "Si89": [4.58, 3.45, 3.05], "Zr92": [6.84, 3.76, 5.23], "Zr96": [3.91, 6.89, 4.02], "Zr98": [1.28, 4.17, 3.28], "Zr99": [10.52, 5.36, 0.73], "Zr106": [10.24, 3.92, 6.41], "Zr107": [6.62, 1.4, 2.98], "Cu109": [3.06, 4.21, 0.25]}}, {"charge": "0", "unpaired_electrons": 1, "carriers": "on or beside the defect", "lowest_of_the_charges_tried_at_fermi_levels": "above 4.94 eV and below 5.03 eV", "formation_energy_in_r2scan_ev": 2.14, "bonds_of_the_added_Cu": "O at 1.83, O at 1.83 Å", "atoms_with_most_spin": [{"atom": "Zr103", "spin": 0.24, "from_the_added_atom_angstrom": 2.9, "bonds": "O at 1.96, O at 2.07, O at 2.10, O at 2.11, O at 2.32, O at 2.48 Å"}, {"atom": "Zr99", "spin": 0.23, "from_the_added_atom_angstrom": 2.7, "bonds": "O at 2.04, O at 2.05, O at 2.05, O at 2.10, O at 2.21, O at 2.77 Å"}, {"atom": "Cu109", "spin": 0.2}], "other_minima": [{"uncorrected_energy_over_this_in_hse06_ev": -0.3, "unpaired_electrons": 1, "carriers": "some trapped elsewhere in the film"}], "unpaired_electrons_tried_in_either_method": [1], "starts": {"HSE06": 2, "r²SCAN": 26}, "largest_force_ev_per_angstrom": 0.025, "relaxed_positions_of_atoms_that_moved_over_0.15_angstrom": {"O4": [2.83, 7.08, 10.75], "O5": [10.4, 5.87, 10.26], "O15": [8.46, 6.13, 6.89], "O33": [5.78, 7.74, 7.2], "O68": [1.29, 4.63, 1.45], "Zr91": [8.84, 5.87, 8.99], "Zr96": [3.92, 6.92, 4.07], "Zr103": [1.08, 7.02, 9.59], "Zr104": [4.06, 8.02, 0.21], "Cu109": [2.19, 5.71, 0.28]}}, {"charge": "−1", "unpaired_electrons": 0, "carriers": "on or beside the defect", "lowest_of_the_charges_tried_at_fermi_levels": "above 5.03 eV", "formation_energy_in_r2scan_ev": 6.13, "correction_included_in_hse06_ev": -0.03, "bonds_of_the_added_Cu": "O at 1.89, O at 1.90, Zr at 2.58 Å", "other_minima": [{"uncorrected_energy_over_this_in_hse06_ev": 0.11, "unpaired_electrons": 0}], "unpaired_electrons_tried_in_either_method": [0], "starts": {"HSE06": 2, "r²SCAN": 28}, "largest_force_ev_per_angstrom": 0.025, "relaxed_positions_of_atoms_that_moved_over_0.15_angstrom": {"O4": [2.94, 7.12, 10.62], "O5": [10.29, 5.9, 10.25], "O25": [8.82, 9.83, 8.41], "O50": [8.2, 7.62, 9.51], "O60": [5.01, 8.56, 9.86], "O68": [1.36, 4.72, 1.55], "Zr91": [8.81, 5.87, 8.97], "Zr99": [10.43, 5.33, 0.66], "Zr103": [1.08, 6.96, 9.58], "Zr104": [4.07, 7.97, 0.2], "Cu109": [2.06, 5.69, 0.07]}}]}